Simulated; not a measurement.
{"formula": "Y2Sc2Sn2O", "space_group": "I4/mmm", "property": "plasma frequency and Fermi velocity", "method": {"name": "r²SCAN", "program": "The DFT code and BoltzTraP2 26.3.1", "known_error": "In our tests on 28 metals, its plasma frequencies missed the measured ones by 13% in the median and were mostly too high, most of all in the magnets Fe and FeSn, at 1.7 and 2.6 times the measured."}, "notes": ["BoltzTraP2 interpolated the bands from 157 irreducible k-points. The sums over the Fermi surface are at 300 K, without spin–orbit coupling. The plasma frequency is Drude's, unscreened. All electrons are taken to have one mean free path λ, which isn't calculated. Correlations that make electrons heavier are left out.", "These are the figures of the magnetic order that is given, and can change much with that order."], "caution": "The crystal's structure or ground state is in some doubt; see the notes after the results.", "structure": {"cell": {"a": 4.368, "c": 16.248}, "sites": [["Y", "4e", 0, 0, 0.171], ["Sc", "4c", 0, 0.5, 0], ["Sn", "4e", 0, 0, 0.367], ["O", "2a", 0, 0, 0]], "relaxed_in": "r²SCAN", "starting_structure": "a calculated one from the Alexandria database"}, "values": {"plasma_frequency_eV": 2.25, "rms_fermi_velocity_1e5_m_per_s": 2.91, "resistivity_times_mean_free_path_1e-16_ohm_m2": 30.3, "lowest_plasma_frequency_eV": 2.06, "highest_plasma_frequency_eV": 2.34, "resistivity_times_mean_free_path_along_best_axis_1e-16_ohm_m2": 28.4, "resistivity_times_mean_free_path_along_worst_axis_1e-16_ohm_m2": 35.1, "spin_polarisation_of_current_percent": 41}, "ground_state": {"method": "r²SCAN", "program": "dft", "energy_above_hull_meV_per_atom": 8, "magnetic_order": "ferromagnetic"}, "notes_on_the_results": {"notes": ["The plasma frequency is 2.34 eV in the ab plane and 2.06 along c, with a root mean square of 2.25.", "The resistivity times λ is 28.4 × 10⁻¹⁶ Ω m² in the ab plane and 35.1 along c, with a harmonic mean of 30.3.", "The mean plasma frequency is 1.89 eV for the majority spin and 1.23 eV for the minority spin, which add in squares. In these sums the two spins have 0.29 and 0.21 states per eV and atom, with root-mean-square velocities of 3.20 and 2.44 × 10⁵ m/s. With one relaxation time, the current's spin polarisation is 41%, in favour of the majority spin.", "The remaining notes are on the crystal's structure and ground state.", "DFT often gives a metal weak moments that the real one lacks, so this one's may not be real."]}, "run_times": {"this_property": ["r²SCAN single point with band energies, 3 runs (7 atoms, 576 k-points, spin-polarised): from 10 s (bands at 60 k-points) to 16 s (bands at 320 k-points) on 16 vCPUs (AMD EPYC), summing to 41 s.", "BoltzTraP2, band interpolation and Boltzmann transport, 2 runs (7 atoms, 10 bands): 5 s (157 irreducible k-points) and 6 s (60 irreducible k-points) on 4 vCPUs (AMD EPYC).", "Together these used 12 vCPU-minutes."]}}